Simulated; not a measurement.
{"material": "amorphous SiO₂/largely crystalline HfO₂ with an oxide layer of 50% W and 50% Zr", "family": "dipole layers between amorphous silica and largely crystalline hafnia", "design": {"dopant": "W", "codopant": "Zr", "share": 50}, "added_cations_1e14_per_cm2": {"W": 3.63, "Zr": 3.63}, "method": "Learned potentials made this structure. NEP89 quenched the two films, and PET-MAD relaxed them, and then, with every mass set to 25 u, melted the middle of the stack at 5000 K, held it at 3200 K for 4.5 ps, cooled it to 1400 K in 9 ps and then to 100 K, and relaxed it. r²SCAN at 500 eV (PAW, Γ point, dipole correction) then relaxed it for up to 12 steps, towards 0.12 eV/Å. Atoms tagged 0 stayed where the potentials put them, and those tagged 2 moved as one body. The undoped stacks' and crystalline oxides' values were calculated beforehand in the DFT code, with the same PAW files. A threshold shift is the vacuum step of a blank, which is the same stack with a layer of HfO₂, less this stack's.", "check_against_measurements": "This method missed its check: for six elements, differences between mean shifts were 0.32 V off, where 0.25 was allowed and predicting no change gives 0.44. That supports a large change's direction, and not its size. The other quantities are unchecked. No measured shift was compared for W. No measured shift was compared for Zr.", "limits": "There is no silicon channel, gate metal or fixed charge, and the layer was put at the interface by hand. The potentials have no explicit long-range electrostatics. PET-MAD's energies favour large dipoles more than r²SCAN's do, so it probably exaggerates differences between layers. The slab's free faces can set its gap. The melt's height is fixed by an assumed volume for each oxide, which the added thickness mostly repeats.", "note": "This is one small glass. Its step scatters from glass to glass by 0.6 to 1.2 V, depending on the layer, so only the mean of many is a prediction. A state's shares are as the DFT code divides it among the atoms, and another division would give other shares.", "zero_of_the_shifts": "The blank only adds HfO₂ to HfO₂, which should shift nothing, yet its vacuum step lies 0.26 ± 0.05 V from that of the stack with no layer, for an unknown cause. So the zero of these shifts is unsure by about that much, and those from the blank were mostly more negative than the measured ones. This layer's mean shift is negative from the blank and positive from the stack with no layer, so the calculation doesn't show which way it moves a threshold.", "threshold_shift_of_all_cells_V": {"mean": -0.053, "standard_error": 0.065, "cells": 128, "mean_from_the_stack_with_no_layer": 0.211}, "r2SCAN": {"vacuum_step_hafnia_less_silica_eV": -1.793, "slab_gap_eV": 3.69, "highest_filled_state_shares": {"O": 0.95, "Si": 0.01, "Hf": 0.02, "W": 0.01, "Zr": 0.01}, "lowest_empty_state_shares": {"O": 0.38, "Si": 0.01, "Hf": 0.08, "W": 0.5, "Zr": 0.04}, "threshold_shift_V": -0.135, "largest_force_left_eV_per_angstrom": 0.077, "dopants": {"W": {"effective_coordination_number": 4.3, "oxygen_bond_angstrom": 1.823, "share_of_its_oxygens_on_Si": 0.21, "share_of_its_oxygens_on_Hf": 0.26}, "Zr": {"effective_coordination_number": 5.62, "oxygen_bond_angstrom": 2.099, "share_of_its_oxygens_on_Si": 0.17, "share_of_its_oxygens_on_Hf": 0.5}}, "Si_O_Si_bridges": 44, "oxygens_on_one_Si": 8, "O_O_bonds": 0}, "structure_from_the_learned_potentials": {"cell_angstrom": [10.5, 10.5, 30.0], "elements": "O O O O Si O O Si Si Si O O Si O O O O Si Si O O O O O Si Si O Si O O O O O Si Si Si O Si Si Si Si O O O O O O Si O O O O O O O O O O Si Si Si O O Si O O Si O O O Si O O O O O Hf O O Hf O O O O Hf O O O O O O O Hf O Hf O Hf O O Hf O O Hf Hf Hf Hf O Hf Hf O O Hf O O Hf O O O O O O Hf Hf O Hf O O O O O Hf Hf Hf O O Hf O Hf O O Hf O O O O O O W O O O O O W O Zr O O Zr O O Zr O O W O O Zr O O W O", "tags": "1011010000011000100100010110010101111111100011011001010111101110100100012111122221221221111122111222111211122112121221212111211212122222122112221111111111111111111111111111", "positions_angstrom": [[2.072, 6.153, 10.875], [8.428, 9.501, 7.499], [1.343, 2.532, 9.612], [10.437, 6.772, 15.211], [6.46, 1.243, 6.023], [9.138, 5.269, 13.27], [7.334, 5.438, 5.74], [0.918, 10.482, 6.537], [5.293, 10.36, 8.268], [8.407, 6.592, 6.198], [3.147, 2.494, 6.106], [1.652, 3.825, 11.927], [7.094, 7.945, 11.352], [2.041, 4.934, 6.076], [6.105, 4.55, 7.99], [6.341, 0.931, 7.615], [5.196, 10.346, 9.864], [0.314, 2.493, 8.35], [7.405, 8.448, 8.195], [1.782, 9.85, 10.325], [0.814, 1.424, 7.26], [8.409, 8.034, 5.368], [5.873, 8.886, 7.806], [4.816, 5.342, 10.044], [0.693, 5.272, 6.944], [5.185, 10.284, 11.493], [5.477, 1.312, 11.984], [3.574, 0.929, 6.151], [9.287, 2.164, 8.743], [5.253, 2.731, 9.76], [3.861, 0.274, 7.627], [3.745, 9.795, 12.017], [2.281, 0.068, 5.639], [0.536, 9.464, 9.365], [6.097, 5.846, 16.608], [9.587, 6.362, 12.169], [5.703, 6.719, 17.916], [0.794, 6.442, 9.822], [9.134, 1.417, 10.185], [5.421, 5.259, 11.534], [2.179, 10.191, 11.877], [7.872, 6.982, 7.69], [10.147, 10.115, 5.588], [5.003, 0.852, 5.353], [6.336, 9.24, 11.975], [0.216, 7.947, 9.77], [0.218, 3.897, 7.609], [6.212, 2.414, 11.053], [2.018, 1.306, 11.952], [9.927, 5.966, 6.173], [1.153, 6.205, 8.172], [6.189, 6.642, 11.724], [7.592, 0.254, 5.362], [1.33, 9.486, 13.074], [3.555, 4.084, 8.117], [7.603, 1.664, 10.637], [4.06, 5.144, 12.406], [6.338, 3.906, 11.743], [1.142, 2.452, 11.242], [6.264, 4.364, 6.358], [2.431, 5.214, 12.198], [9.772, 10.424, 9.861], [10.068, 5.73, 10.704], [4.898, 4.13, 9.03], [0.435, 3.731, 15.417], [6.743, 2.852, 5.908], [3.355, 4.049, 6.491], [7.483, 5.952, 15.817], [0.94, 9.397, 7.741], [4.732, 4.597, 5.802], [8.635, 9.6, 5.89], [7.403, 8.31, 9.804], [4.527, 9.624, 22.832], [3.891, 0.712, 17.243], [3.032, 9.621, 19.049], [5.572, 2.492, 18.89], [9.642, 4.452, 19.262], [7.296, 0.878, 24.591], [1.998, 9.622, 22.626], [0.756, 2.624, 24.214], [7.296, 7.88, 24.603], [4.889, 5.958, 15.428], [7.296, 4.373, 24.598], [4.852, 4.378, 24.64], [4.375, 0.901, 19.341], [4.852, 7.872, 24.643], [4.531, 2.626, 22.827], [0.584, 9.868, 18.624], [0.24, 2.677, 19.026], [3.328, 6.138, 19.033], [3.165, 4.35, 20.875], [8.346, 9.715, 18.906], [6.001, 2.625, 24.22], [9.774, 9.624, 22.834], [4.232, 4.224, 18.869], [5.59, 9.741, 18.905], [6.875, 2.661, 20.545], [4.854, 0.877, 24.643], [7.247, 6.133, 22.642], [5.999, 9.624, 24.224], [8.369, 7.973, 20.955], [3.152, 7.904, 20.93], [2.142, 10.032, 17.17], [0.751, 6.125, 24.216], [1.697, 2.695, 20.538], [1.715, 9.621, 20.572], [0.598, 0.853, 20.773], [3.413, 7.875, 23.111], [5.995, 6.126, 24.224], [5.811, 4.561, 20.247], [4.051, 3.348, 14.645], [8.66, 7.876, 23.125], [0.636, 4.436, 20.794], [7.246, 9.626, 22.638], [7.008, 6.154, 20.582], [4.53, 6.127, 22.824], [10.108, 4.378, 24.645], [9.371, 8.082, 17.248], [2.049, 7.878, 24.59], [3.133, 0.872, 20.981], [9.776, 6.128, 22.83], [1.838, 6.134, 20.471], [6.993, 9.652, 20.48], [3.042, 2.601, 19.018], [3.416, 4.376, 23.108], [5.852, 0.882, 20.831], [8.996, 4.246, 17.347], [2.002, 2.627, 22.626], [8.385, 0.859, 20.949], [2.049, 4.372, 24.583], [4.401, 7.933, 19.001], [3.418, 0.875, 23.109], [8.664, 4.377, 23.123], [10.109, 0.876, 24.643], [9.778, 2.628, 22.831], [0.754, 9.622, 24.215], [0.611, 7.939, 20.603], [8.666, 0.876, 23.12], [2.049, 0.873, 24.579], [5.844, 7.794, 20.478], [9.612, 7.752, 19.181], [2.0, 6.131, 22.63], [10.107, 7.873, 24.647], [7.251, 2.631, 22.636], [6.586, 0.858, 16.678], [4.696, 10.302, 14.73], [10.047, 2.124, 11.342], [10.303, 2.053, 15.616], [6.601, 8.815, 16.195], [8.331, 4.321, 20.964], [1.584, 8.809, 15.653], [8.164, 2.517, 19.013], [8.328, 6.165, 19.132], [0.391, 8.321, 14.35], [3.07, 4.547, 16.883], [9.692, 0.933, 19.28], [9.205, 1.07, 17.009], [8.438, 2.932, 15.338], [8.364, 9.59, 16.67], [0.348, 7.221, 12.779], [10.297, 1.331, 14.089], [7.415, 2.78, 17.092], [1.234, 1.154, 16.406], [9.439, 9.262, 14.772], [3.447, 4.84, 15.172], [5.93, 4.291, 17.181], [8.5, 7.569, 12.02], [9.225, 5.069, 15.3], [3.969, 8.708, 16.96], [0.373, 6.094, 18.936], [5.2, 10.057, 16.326], [2.209, 5.498, 13.86]]}, "structure_after_r2SCAN": {"cell_angstrom": [10.5, 10.5, 30.0], "elements": "O O O O Si O O Si Si Si O O Si O O O O Si Si O O O O O Si Si O Si O O O O O Si Si Si O Si Si Si Si O O O O O O Si O O O O O O O O O O Si Si Si O O Si O O Si O O O Si O O O O O Hf O O Hf O O O O Hf O O O O O O O Hf O Hf O Hf O O Hf O O Hf Hf Hf Hf O Hf Hf O O Hf O O Hf O O O O O O Hf Hf O Hf O O O O O Hf Hf Hf O O Hf O Hf O O Hf O O O O O O W O O O O O W O Zr O O Zr O O Zr O O W O O Zr O O W O", "tags": "1011010000011000100100010110010101111111100011011001010111101110100100012111122221221221111122111222111211122112121221212111211212122222122112221111111111111111111111111111", "positions_angstrom": [[2.109, 6.228, 10.778], [8.428, 9.501, 7.499], [1.376, 2.56, 9.571], [10.443, 6.903, 15.0], [6.46, 1.243, 6.023], [9.161, 5.285, 13.044], [7.334, 5.438, 5.74], [0.918, 10.482, 6.537], [5.293, 10.36, 8.268], [8.407, 6.592, 6.198], [3.147, 2.494, 6.106], [1.671, 3.913, 11.846], [7.094, 7.988, 11.339], [2.041, 4.934, 6.076], [6.105, 4.55, 7.99], [6.341, 0.931, 7.615], [5.241, 10.382, 9.86], [0.314, 2.493, 8.35], [7.405, 8.448, 8.195], [1.823, 9.996, 10.194], [0.814, 1.424, 7.26], [8.409, 8.034, 5.368], [5.873, 8.886, 7.806], [4.809, 5.344, 10.044], [0.693, 5.272, 6.944], [5.209, 10.32, 11.483], [5.493, 1.34, 11.991], [3.574, 0.929, 6.151], [9.287, 2.164, 8.743], [5.267, 2.746, 9.774], [3.861, 0.274, 7.627], [3.75, 9.811, 11.927], [2.281, 0.068, 5.639], [0.536, 9.523, 9.344], [6.15, 6.019, 16.26], [9.603, 6.419, 12.007], [5.719, 6.844, 17.596], [0.814, 6.504, 9.761], [9.144, 1.446, 10.193], [5.436, 5.294, 11.523], [2.226, 10.3, 11.736], [7.872, 6.982, 7.69], [10.147, 10.115, 5.588], [5.003, 0.852, 5.353], [6.35, 9.275, 11.982], [0.26, 8.012, 9.78], [0.218, 3.897, 7.609], [6.228, 2.445, 11.067], [2.111, 1.41, 11.885], [9.927, 5.966, 6.173], [1.153, 6.205, 8.172], [6.206, 6.674, 11.697], [7.592, 0.254, 5.362], [1.298, 9.588, 12.854], [3.555, 4.084, 8.117], [7.624, 1.707, 10.669], [4.061, 5.237, 12.398], [6.328, 3.938, 11.763], [1.176, 2.521, 11.191], [6.264, 4.364, 6.358], [2.429, 5.31, 12.093], [9.764, 10.443, 9.878], [10.07, 5.768, 10.561], [4.898, 4.13, 9.03], [0.495, 3.888, 15.108], [6.743, 2.852, 5.908], [3.355, 4.049, 6.491], [7.545, 6.17, 15.505], [0.94, 9.397, 7.741], [4.732, 4.597, 5.802], [8.635, 9.6, 5.89], [7.399, 8.34, 9.797], [4.55, 9.853, 22.429], [3.936, 0.884, 16.852], [3.074, 9.835, 18.675], [5.604, 2.703, 18.495], [9.686, 4.68, 18.897], [7.318, 1.107, 24.189], [2.021, 9.851, 22.223], [0.778, 2.854, 23.812], [7.318, 8.109, 24.201], [4.962, 6.121, 15.07], [7.318, 4.602, 24.195], [4.875, 4.607, 24.238], [4.41, 1.117, 18.944], [4.875, 8.101, 24.24], [4.554, 2.856, 22.424], [0.61, 10.052, 18.271], [0.264, 2.894, 18.65], [3.341, 6.367, 18.673], [3.2, 4.566, 20.477], [8.38, 9.929, 18.537], [6.023, 2.854, 23.818], [9.797, 9.853, 22.432], [4.262, 4.45, 18.501], [5.628, 9.951, 18.504], [6.894, 2.879, 20.156], [4.876, 1.106, 24.24], [7.269, 6.362, 22.24], [6.022, 9.853, 23.821], [8.397, 8.187, 20.562], [3.186, 8.135, 20.54], [2.163, 10.209, 16.817], [0.773, 6.354, 23.814], [1.73, 2.905, 20.137], [1.744, 9.843, 20.183], [0.626, 1.074, 20.392], [3.435, 8.104, 22.709], [6.018, 6.355, 23.821], [5.855, 4.77, 19.869], [4.052, 3.436, 14.429], [8.682, 8.105, 22.722], [0.675, 4.654, 20.408], [7.268, 9.855, 22.236], [7.043, 6.374, 20.172], [4.552, 6.356, 22.421], [10.13, 4.608, 24.242], [9.403, 8.297, 16.891], [2.072, 8.107, 24.187], [3.16, 1.096, 20.581], [9.798, 6.357, 22.428], [1.858, 6.362, 20.082], [7.02, 9.871, 20.085], [3.082, 2.814, 18.626], [3.438, 4.605, 22.706], [5.876, 1.097, 20.433], [9.013, 4.39, 17.009], [2.025, 2.856, 22.223], [8.414, 1.07, 20.57], [2.072, 4.601, 24.18], [4.429, 8.135, 18.635], [3.44, 1.104, 22.706], [8.686, 4.606, 22.721], [10.131, 1.105, 24.241], [9.801, 2.858, 22.428], [0.777, 9.851, 23.813], [0.646, 8.157, 20.237], [8.688, 1.105, 22.718], [2.071, 1.102, 24.177], [5.882, 8.016, 20.088], [9.653, 7.979, 18.812], [2.022, 6.36, 22.227], [10.129, 8.102, 24.245], [7.274, 2.86, 22.234], [6.63, 1.004, 16.3], [4.756, 10.412, 14.372], [10.088, 2.182, 11.301], [10.344, 2.224, 15.306], [6.633, 8.954, 15.887], [8.364, 4.546, 20.567], [1.585, 8.932, 15.389], [8.18, 2.689, 18.647], [8.372, 6.385, 18.73], [0.385, 8.433, 14.1], [3.137, 4.778, 16.598], [9.718, 1.143, 18.91], [9.238, 1.244, 16.678], [8.491, 3.062, 15.009], [8.381, 9.782, 16.299], [0.383, 7.279, 12.574], [10.376, 1.44, 13.811], [7.428, 2.917, 16.736], [1.273, 1.339, 16.122], [9.424, 9.391, 14.435], [3.518, 4.981, 14.88], [5.999, 4.455, 16.792], [8.52, 7.63, 11.968], [9.273, 5.225, 15.05], [4.006, 8.864, 16.607], [0.409, 6.316, 18.55], [5.236, 10.199, 15.98], [2.167, 5.652, 13.72]]}, "run_times": ["melt and quench of 2 cells with the learned potential PET-MAD, 64 runs (172 atoms): 2,809 to 6,011 s each on 4 vCPUs (AMD EPYC, Intel Xeon).", "r²SCAN relaxation, 128 runs (172 atoms): 131 to 934 s each on 16 vCPUs (AMD EPYC, Intel Xeon).", "HSE06 single point, 4 runs (172 atoms): 763 to 1,164 s each on 16 vCPUs (Intel Xeon)."]}